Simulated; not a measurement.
{"formula": "FeMoO4", "space_group": "C2", "property": "refractive index and optical absorption", "method": {"name": "r²SCAN+U by independent particles, moved to HSE06's gap, without excitons, local fields, phonons or spin–orbit coupling", "program": "dft", "known_error": "We have no test on magnets, and in our tests on 54 other crystals with direct gaps over 1.2 eV, it missed the refractive index measured below the gap by 3% on average."}, "notes": ["In a magnet one shift for all transitions is crude, and those within an ion's own shell, which colour many such crystals, are missing. Its magnetic order, with its orbitals, has less symmetry than the given structure, and so adds to any difference between polarisations. Domains, or warmth, would average that part out.", "The onsets share the error of HSE06's gap. In our tests on 44 magnetic insulators of 3d metals, HSE06 missed the measured gap, mostly an edge of absorption, by 0.7 eV on average, and was usually too wide.", "The remaining notes are on the crystal's structure and ground state.", "In our tests on oxides, the gap in r²SCAN with a U missed measured ones by 0.5 eV on average, and was about as often too wide as too narrow.", "r²SCAN+U can choose the wrong magnetic order, or give one to a crystal that really has none."], "caution": "The crystal's structure or ground state is in some doubt; see the notes after the results.", "values": {"refractive_index_at_long_wavelengths": 2.35, "electronic_permittivity": 5.55, "refractive_index_at_589_nm": 2.66, "refractive_index_at_589_nm_by_polarisation": {"at 8° from b": 2.39, "at 12° from a": 2.51, "nearly perpendicular to the ab plane": 3.03}, "birefringence_at_long_wavelengths": 0.189, "birefringence_at_589_nm": 0.642, "abbe_number": null, "onset_of_direct_absorption_at_1_per_μm_eV": 1.59, "onset_above_band_gap_eV": 0.1, "onset_of_direct_absorption_at_10_per_μm_eV": 2.62, "direct_absorption_at_589_nm_per_μm": 7.2, "efficiency_of_an_ideal_solar_cell_0.5_μm_thick_by_direct_absorption_percent": 27.4}, "structure": {"cell": {"a": 12.625, "b": 3.883, "c": 6.724, "beta": 107.64}, "sites": [["Fe", "4c", 0.199, 0, 0.308], ["Mo", "4c", 0.1024, 0.042, 0.7213], ["O", "4c", 0.0482, 0.987, 0.3642], ["O", "4c", 0.1132, 0.497, 0.6931], ["O", "4c", 0.1396, -0.0062, 0.9893], ["O", "4c", 0.2437, 0.9894, 0.6556]], "relaxed_in": "r²SCAN+U (U = 2.5 eV on Fe and 2.7 eV on Mo)", "starting_structure": "a calculated one from the Open Quantum Materials Database"}, "ground_state": {"method": "r²SCAN+U", "program": "dft", "energy_above_hull_meV_per_atom": 43, "magnetic_order": "antiferromagnetic"}, "notes_on_the_results": {"notes": ["Every transition is moved up by 0.36 eV, which makes the least direct gap 1.49 eV, as in HSE06. That is also its band gap.", "The transition across r²SCAN+U's least direct gap is forbidden or nearly so: its Kane energy 2|p|²/m is under 0.01 eV. No transition at that point up to 3.0 eV higher has a mean Kane energy of 1 eV.", "Some polarisation reaches 1 per μm at 1.53 eV, and at 1.79 eV all of them do, a spread of 0.25 eV. The first polarisation lies at 52° from c and the last nearly perpendicular to the ac plane, 84° apart. In between, the strongest absorption falls back to 1.7 per μm, at 1.76 eV.", "Up to 8 eV, the mean ε₂, smoothed by 0.1 eV, has peaks of 1.4 at 2.2 eV, 1.9 at 2.8 eV and 7.5 at 5.1 eV.", "Light of 589 nm lies above the direct gap, so the index there is the real part of a complex one, which we haven't tested and which can change fast with the wavelength. The mean index doesn't rise from 656 nm to 486, where it is 2.63 and 2.61, so it has no Abbe number.", "Sunlight (AM1.5G) offers 29.4 mA/cm² above the band gap of 1.49 eV, of which a film 500 nm thick on a mirror, with no reflection at its front, absorbs 25.1. With only the radiative loss of a perfect absorber with that gap, a film's efficiency would be 27.4%.", "The remaining notes are on the crystal's structure and ground state.", "Another structure of this formula, one built by analogy with a form of MnMoO₄, in space group P2/c, lies 35 meV per atom below the crystal.", "Another structure of this formula, one from the Materials Project in space group P-1, lies 24 meV per atom below the crystal."]}, "run_times": {"this_property": ["HSE06 single point with band energies, 2 runs (24 atoms, 36 k-points, bands at 9 k-points, spin-polarised): 94 s to 4.3 min each on 16 vCPUs.", "PBEsol+U single point, 2 runs (24 atoms, 8 k-points, spin-polarised): 19 to 29 s each on 4 vCPUs (Intel Xeon).", "PBEsol+U search for the lowest filling of the orbitals (24 atoms, 8 k-points, spin-polarised, light settings): 1.9 min on 4 vCPUs (Intel Xeon).", "r²SCAN+U single point with independent-particle optics (24 atoms, 144 k-points, 72-point k-mesh for the optics, 217 bands, k·p interpolation between the k-points, spin-polarised): 4.0 min on 16 vCPUs (Intel Xeon).", "r²SCAN+U single point with independent-particle optics (24 atoms, 144 k-points, 1 k-point for the optics, 71 empty bands, spin-polarised): 4.6 min on 16 vCPUs (Intel Xeon).", "Together these used 4.0 vCPU-hours."]}}